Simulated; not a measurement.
{"formula": "Li3Mg2BrO6", "space_group": "C2/m", "property": "band gap", "method": {"name": "HSE06, without phonons or spin–orbit coupling, but for the values that name the coupling", "program": "dft", "known_error": "In our tests on 150 semiconductors to which it gave 1 to 4 eV, HSE06 missed the measured gap by 0.3 eV on average, and was up to about 1 eV too narrow in ionic ones."}, "notes": ["HSE06's band edges were sought on its k-mesh, at points where the ground state's bands lie at or near their edges, and where its own levels pointed to a narrower gap. So a place that symmetry doesn't fix is usually taken from those bands, and is only rough.", "Coordinates of k are in the reciprocal axes of the conventional cell."], "values": {"band_gap_eV": 3.44, "gap_type": "indirect", "valence_top_at": "near k = (0.25, 0.02, 0.28)", "conduction_bottom_at": "zone-boundary point k = (0, 0, 0.5)", "least_direct_gap_eV": 3.55, "least_direct_gap_at": "zone-boundary point k = (0, 0, 0.5)", "band_gap_with_spin_orbit_eV": 3.39}, "structure": {"cell": {"a": 5.163, "b": 8.957, "c": 5.144, "beta": 109.43}, "sites": [["Li", "2a", 0, 0, 0], ["Li", "4g", 0, 0.342, 0], ["Mg", "4h", 0, 0.1672, 0.5], ["Br", "2d", 0, 0.5, 0.5], ["O", "4i", 0.2541, 0, 0.7305], ["O", "8j", 0.2379, 0.3392, 0.7333]], "relaxed_in": "r²SCAN", "starting_structure": "a calculated one from the Open Quantum Materials Database"}, "ground_state": {"method": "r²SCAN", "program": "dft", "energy_above_hull_meV_per_atom": 109, "band_gap_eV": 2.78, "magnetic_order": "none"}, "notes_on_the_results": {"notes": ["The gap with spin–orbit coupling is HSE06's, less the 0.05 eV that the coupling takes from the gap in r²SCAN on this structure."]}, "run_times": {"this_property": ["HSE06 single point with band energies (12 atoms, 100 k-points, bands at 6 k-points): 28 s on 16 vCPUs (Intel Xeon).", "r²SCAN+SOC single point with band energies (12 atoms, 100 k-points, with a search for the band edges over many further k-points): 14 s on 16 vCPUs (Intel Xeon).", "Together these used 11 vCPU-minutes.", "Of these, the runs added for a study of the band edges with spin–orbit coupling (methods run: r²SCAN+SOC) used 3.7 vCPU-minutes.", "A calculation may also rest on runs that weren't added for it."]}}